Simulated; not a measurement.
{"step": "CHCCHCO* → CHCCH* + CO*", "face": "RuAl(110)", "about": "Part of a network of reactions for the thermal atomic layer deposition of RuAl on itself. The slab was cut from the crystal at rev-vdW-DF2's lattice (a = 2.993 Å), and is 6.3 Å thick, with its lowest 50% of atoms held and Al and Ru outermost. In rev-vdW-DF2 its surface energy is 42% above that of the lowest face that was tried, (100), at chemical potentials midway between those of the film's equilibria with its two neighbouring solids. In rev-vdW-DF2's tests of this slab with Cl, CO and an adatom, a finer k-mesh than the energies' moved an energy of adsorption by up to 0.007 eV (0.4%), a wider cell (where the site was the same) by 0.01 eV (0.6%), and more held layers by 0.05 eV (2.7%), where the percentages are of those energies' mean size. The clean slab has no moment in rev-vdW-DF2, but r²SCAN+rVV10 has a magnetic state that is 1 meV an atom lower, which isn't used.", "method": "Plane-wave PAW DFT in our DFT code. rev-vdW-DF2 made the structures and vibrations, from starts that learned potentials proposed, and r²SCAN+rVV10, optB88-vdW and RPBE are single points on those structures. optB88-vdW is close kin to rev-vdW-DF2, so their agreement shows little, and RPBE has no dispersion, so it binds large fragments too weakly. A star marks what is adsorbed. Each fragment is alone in its cell on a clean face, where a film that grows is crowded and rough. Energies are electronic, with no zero-point energy unless they say so. The slab is Al32Ru32, with its lowest 32 atoms held, in a cell of 1.01 nm² by 22.5 Å, with a dipole correction. Its k-mesh is 2×2 shifted for structures and 3×3 for energies, which are extrapolated from a Gaussian smearing of 0.2 eV. Each energy had a search for lower electronic states. rev-vdW-DF2's also tested for a magnet, and the other methods have spin only where it found one. Wavenumbers are with the slab held still, so by the reduced mass the stretch of a bond to one of its atoms is too low, by up to about half where that atom is much the lighter. Reactants and products are each at their lowest found, and apart, from runs that aren't among those timed here. Free molecules and solids were relaxed in rev-vdW-DF2 too, in cells and meshes of their own, and each method has one cutoff for them and the slab. Atoms count as bonded within 1.22 times the sum of their covalent radii plus 0.1 Å, and hollows of different stacking aren't told apart.", "search": "The learned potential PET-MAD began 18 scans and 40 guesses with the bonds half made, and refined the lowest, which it also tried at 24 other places. Another learned potential climbed from 32 copies of the lowest tops. DFT tried 4 of the lowest paths, and a lower one may exist. Moves between sites and conformers are taken to be faster than the step. One calculator jumped between all these structures, which is the likely cause of any warning on its trajectory's energy.", "known_errors": ["Against 15 barriers of small molecules on Ru, Rh, Ir and NiAl, derived from measurements (three are those of functionals that match molecular beams, one of them RPBE), the mean absolute error was 0.41 eV (46% of the mean size) in rev-vdW-DF2, 0.50 (55%) in r²SCAN+rVV10, 0.35 (39%) in optB88-vdW and 0.16 (18%) in RPBE. On average rev-vdW-DF2 put the 7 from the gas 0.56 eV (77%) too low, the 5 splittings on the surface 0.29 eV (31%) too low and the 3 recombinations 0.28 eV (22%) too high. In rev-vdW-DF2, 29 differences between them of over 0.2 eV (0.87 on average) were 58% off, and 86% had the right sign. So rev-vdW-DF2 missed our pass mark (0.2 eV and 25%, with differences under 50% off and 85% right in sign). RPBE met it. Trends between faces are barely tested. No measured case had a halogen, a precursor or a large ligand, or was on Mo or a silicide.", "A random 162 steps were searched again on PET-MAD alone, about three times as hard and from another seed. In rev-vdW-DF2 its top was over 0.1 eV lower (about 14% of a typical barrier) in 24, and that much higher in 11. Only 10 of the lower ones were converged saddles that lead to the products, and those were at most 0.5 eV lower.", "As a test of the program alone, VASP made r²SCAN+rVV10 single points on the same structures for 1099 steps of smaller fragments without spin. Its barriers differed from our DFT code's by a mean 0.004 eV (0.6% of their mean size), and by at most 0.03."], "outcome": "The top is a saddle that was converged on DFT's forces, with a negative curvature along its mode. DFT relaxations from its two sides gave the structures before and after it. Those could stop at 0.05 eV/Å, so either may be a shelf and no true minimum.", "top_above_the_reactants_eV": {"rev-vdW-DF2": 0.71, "r²SCAN+rVV10": 0.75, "optB88-vdW": 0.71, "RPBE": 0.47, "range": "0.28 eV, 42% of their mean size (0.04 eV without RPBE)"}, "top_above_the_free_molecule_eV": {"rev-vdW-DF2": -3.61, "r²SCAN+rVV10": -4.03, "optB88-vdW": -3.38, "RPBE": -2.42, "range": "1.61 eV, 48% of their mean size (0.65 eV without RPBE)", "signs": "agree"}, "reaction_energy_eV": {"rev-vdW-DF2": -0.19, "r²SCAN+rVV10": -0.2, "optB88-vdW": -0.2, "RPBE": -0.5, "range": "0.31 eV, 114% of their mean size (0.01 eV without RPBE)", "signs": "agree"}, "rates": {"about": "By transition-state theory, at kT/h over the highest in free energy of the top and the two sides, with no tunnelling, diffusion or count of equivalent paths. Where two fragments meet, a constant is per site, and is to be multiplied by both coverages. The adsorbate's atoms vibrate harmonically on a rigid slab, with imaginary modes and those under 50 cm⁻¹ raised to that, which understates the entropy of what is loosely bound.", "°C": [200, 300, 400], "forward": {"rev-vdW-DF2_zero_point_change_to_the_top_eV": -0.06, "rev-vdW-DF2_prefactor_over_the_top_at_300_°C_per_s": "2.3e+13", "log10_rate_constant_per_s": {"rev-vdW-DF2": [6.3, 7.6, 8.5], "r²SCAN+rVV10": [5.9, 7.3, 8.2], "optB88-vdW": [6.3, 7.6, 8.5], "RPBE": [8.9, 9.7, 10.3], "range": [3.0, 2.4, 2.1], "range_without_RPBE": [0.4, 0.3, 0.3]}}, "backward": {"rev-vdW-DF2_zero_point_change_to_the_top_eV": 0.02, "rev-vdW-DF2_prefactor_over_the_top_at_300_°C_per_s": "1.1e+12", "log10_rate_constant_per_s": {"rev-vdW-DF2": [2.2, 3.9, 5.1], "r²SCAN+rVV10": [1.7, 3.5, 4.8], "optB88-vdW": [2.0, 3.8, 5.0], "RPBE": [1.5, 3.3, 4.6], "range": [0.7, 0.6, 0.5], "range_without_RPBE": [0.5, 0.4, 0.3]}}, "from_the_gas": {"about": "Of an ideal gas that is trapped at every collision, and then either leaves or takes this step, on 15 sites a nm².", "collisions_per_site_and_s_at_10_Pa": [9900.0, 9000.0, 8300.0], "log10_chance_per_collision": {"rev-vdW-DF2": [0.0, 0.0, 0.0], "r²SCAN+rVV10": [0.0, 0.0, 0.0], "optB88-vdW": [0.0, 0.0, 0.0], "RPBE": [0.0, 0.0, 0.0], "range": [0.0, 0.0, 0.0], "range_without_RPBE": [0.0, 0.0, 0.0]}}}, "in_rev-vdW-DF2": {"apart": {"CHCCHCO*": "C to 2 Al and 1 Ru (×2); C to 1 Ru; C to 1 Al and 2 Ru; O to 1 Al", "CHCCH*": "C to 2 Ru; C to 2 Al and 1 Ru (×2)", "CO*": "C to 1 Ru"}, "along_the_path": {"before": {"eV_against_the_top_on_the_structures_mesh": -0.08, "parting_C4–C6_Å": 1.55, "bonded": "C to 2 Ru; C to 1 Al and 1 Ru (×2); C to 1 Ru"}, "top": {"eV_against_the_top_on_the_structures_mesh": 0.0, "parting_C4–C6_Å": 1.81, "bonded": "C to 2 Ru; C to 1 Al and 1 Ru (×2); C to 1 Ru"}, "after": {"eV_against_the_top_on_the_structures_mesh": -0.57, "parting_C4–C6_Å": 2.62, "bonded": "C to 2 Ru; C to 1 Al and 1 Ru (×2); C to 1 Ru"}}, "at_the_top": {"bonds_to_the_slab_Å": {"C1–Ru(s)": [2.1, 2.14], "C3–Ru(s)": [2.05], "C3–Al(s)": [2.13], "C4–Al(s)": [2.16], "C4–Ru(s)": [2.27], "C6–Ru(s)": [1.89]}, "own_bonds_Å": {"C1–H2": 1.1, "C1–C3": 1.41, "C3–C4": 1.41, "C4–H5": 1.1, "C4–C6": 1.81, "C6–O7": 1.18}, "bader_charge_e": -1.31, "bader_charges_e": {"C1": -0.33, "H2": 0.07, "C3": -0.46, "C4": -0.38, "H5": 0.07, "C6": 0.82, "O7": -1.1}, "work_function_eV": {"clean": 4.91, "with_it": 5.02}, "d_band_centre_of_the_bonded_atoms_when_clean_eV": -0.83, "largest_move_of_a_slab_atom_Å": 0.26, "wavenumbers_cm-1": "281i 67 139 253 310 359 396 404 470 511 537 586 670 811 952 987 1137 1354 1809 2990 2999", "structure_Å": "C1 0.00 0.00 1.62; H2 -0.57 0.25 2.53; C3 1.41 0.04 1.53; C4 2.48 -0.86 1.74; H5 2.35 -1.66 2.48; C6 4.17 -0.26 1.94; O7 4.53 0.20 2.97; Ru(s) 0.71 1.34 0.12; Ru(s) -1.03 -1.02 0.12; Al(s) 1.58 -1.19 -0.20; Ru(s) 4.14 -1.02 0.20"}}, "notes": ["No barrier was sought between the gas and its adsorbed state."], "run_times": ["a search for a fragment's poses with the learned potential PET-MAD (71 atoms): 953 s on 16 vCPUs (Intel Xeon).", "a search for a step's saddles with the learned potential PET-MAD (71 atoms): 434 s on 16 vCPUs (AMD EPYC).", "rev-vdW-DF2 search for a saddle and its ends in our DFT code, with the learned potential PET-MAD choosing the steps, 2 runs (71 atoms): 252 to 581 s each on 16 vCPUs (AMD EPYC).", "rev-vdW-DF2 relaxation of a slab in our DFT code (64 atoms): 22 s on 16 vCPUs (AMD EPYC).", "rev-vdW-DF2 single point on a slab in our DFT code, with a search for lower electronic states, 3 runs (64 to 71 atoms): 40 to 566 s each on 16 vCPUs (AMD EPYC, Intel Xeon).", "r²SCAN+rVV10 single point on a slab in our DFT code, with a search for lower electronic states, 2 runs (64 to 71 atoms): 60 to 128 s each on 16 vCPUs (AMD EPYC, Intel Xeon).", "optB88-vdW single point on a slab in our DFT code, with a search for lower electronic states, 2 runs (64 to 71 atoms): 33 to 61 s each on 16 vCPUs (AMD EPYC, Intel Xeon).", "RPBE single point on a slab in our DFT code, with a search for lower electronic states, 2 runs (64 to 71 atoms): 22 to 49 s each on 16 vCPUs (Intel Xeon).", "searches for saddles and their ends with a learned potential, and not DFT (71 atoms): 22 s on one shared H100.", "rev-vdW-DF2 force constants of an adsorbate by finite differences in our DFT code, 2 runs (71 atoms): 161 to 272 s each on 16 vCPUs (AMD EPYC, Intel Xeon)."]}